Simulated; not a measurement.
{"formula": "Na3Bi2USe6", "space_group": "C2/m", "property": "effective masses", "method": {"name": "r²SCAN+rVV10 without spin–orbit coupling or phonons, as the bare bands' conductivity masses, averaged over each edge's carriers at 300 K", "program": "The DFT code and BoltzTraP2 26.3.1", "known_error": "We have no test on magnets or on bands as narrow as its holes', whose masses depend strongly on the functional, and whose real carriers often hop as small polarons."}, "notes": ["A carrier's mass is the harmonic mean over directions.", "The distance to the next band is the least at one k-point, among the states within 0.1 eV of the edge.", "The masses are averaged over magnetic domains.", "The moments are held in their order, which a real crystal may have lost at 300 K. Another order, even of nearly the same energy, can halve or double a heavy mass.", "Values are capped at 50 mₑ. A heavier mass is only rough, and the interpolation's noise can make it far too light.", "In reality an actinide's 5f bands are much changed by spin–orbit coupling and by correlation, which are left out, so the figures for any edge that is made of them are only a rough guide.", "The remaining notes are on the crystal's structure and ground state.", "A partly filled 5f shell has several states in r²SCAN, and a calculation can end in one that is up to 0.1 eV per atom above the lowest, with another gap and another ranking of the magnetic orders.", "The ground state's moments on uranium are the spins alone, without the orbital moments that spin–orbit coupling brings. The real moments on uranium, and their order, may be quite different, or they may vanish.", "r²SCAN puts the filled 5f levels of uranium too high and the empty ones too low, so the real gap may be much wider than r²SCAN's.", "With spin–orbit coupling a gap in r²SCAN+rVV10 is usually too narrow, so it needn't be nearer the real one than the gap without.", "r²SCAN+rVV10 can choose the wrong magnetic order, or give one to a crystal that really has none."], "caution": "Some of these results are doubtful; see the notes after them.", "values": {"electron_mass_mₑ": 0.65, "electron_masses_by_direction_mₑ": {"at 2° from the normal to the ab plane": 10, "across that direction": 0.44}, "electron_density_of_states_mass_mₑ": 1.4, "effective_density_of_conduction_states_at_300_K_per_cm3": 4.2e+19, "distance_to_the_next_conduction_band_of_its_spin_eV": 0.22, "hole_mass_mₑ": 43, "hole_masses_by_direction_mₑ": {"along b": 30, "at 3° from the normal to the bc plane": 37, "at 3° from c": "over 50"}, "hole_density_of_states_mass_mₑ": 17, "effective_density_of_valence_states_at_300_K_per_cm3": 1.8e+21, "distance_to_the_next_valence_band_of_its_spin_eV": 0.02}, "structure": {"cell": {"a": 7.306, "b": 12.655, "c": 7.322, "beta": 109.39}, "sites": [["Na", "2a", 0, 0, 0], ["Na", "4g", 0, 0.3296, 0], ["Bi", "4h", 0, 0.1663, 0.5], ["U", "2d", 0, 0.5, 0.5], ["Se", "4i", 0.2471, 0, 0.7425], ["Se", "8j", 0.2469, 0.3331, 0.7407]], "relaxed_in": "r²SCAN+rVV10", "starting_structure": "a calculated one from the Alexandria database"}, "ground_state": {"method": "r²SCAN+rVV10", "program": "dft", "energy_above_hull_meV_per_atom": 17, "magnetic_order": "antiferromagnetic"}, "notes_on_the_results": {"notes": ["Spin–orbit coupling, which is left out, takes much of r²SCAN+rVV10's gap, so the real masses may be far from these, and even several times lighter.", "Holes: 30.1 mₑ along b, 36.8 at 3° from the normal to the bc plane and 110 at 3° from c, with a harmonic mean of 43.3. Their density-of-states mass, with all bands and valleys, is 17.2 mₑ. At the edge's own wavevector, the next band of its spin lies 0.08 eV lower. Among the states within 0.1 eV of the edge, that vertical distance falls to about 0.02 eV.", "The gap of these bands, 0.48 eV, is well under HSE06's, 1.28, so their edges may be other states than the real ones, or have other shapes.", "The magnetic cell is twice as large as the crystal's primitive cell. That folds the bands, so the next band can be the same one, brought from another wavevector."]}, "run_times": {"this_property": ["r²SCAN+rVV10 single point with band energies, 6 runs (24 atoms, 60 k-points, spin-polarised): from 37 s (bands at 1 k-point) to 7.1 min (bands at 294 k-points) on 16 vCPUs, summing to 15 min.", "BoltzTraP2, band interpolation and Boltzmann transport (24 atoms, 14 bands, 565 irreducible k-points): 5 s on 4 vCPUs (Intel Xeon).", "Together these used 4.0 vCPU-hours."]}}